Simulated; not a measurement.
{"material": "amorphous Ta₈₀Sr₂₀ oxide", "family": "amorphous high-κ oxides", "design": {"base": "Ta", "second": "Sr", "second_percent": 20, "third": null, "third_percent": 0, "fourth": null, "fourth_percent": 0, "nitrogen": 0}, "nominal_atomic_percent": {"O": 68.75, "Sr": 6.25, "Ta": 25.0}, "method": "One cell of this glass, which learned potentials quenched from the melt and DFT then relaxed. One cell's values scatter about the glass's. Springs kept the hot anions from pairing. So fast a quench leaves more disorder than a real glass has, and the composition may really crystallise or unmix. VASP then calculated the cells in r²SCAN+rVV10 at one k-point, without spin. A cell counts as relaxed if no force is over 0.15 eV/Å. A learned potential proposes how the ions follow a strain or a field, and directions in which it slides are pinned. That can leave one cell's modulus a fifth too high. The moduli are Voigt's averages, an upper bound. Neighbours are counted within 1.32 times the cation's usual distance to its three nearest anions, and their means are over the cations. The mean bond length averages each kind of bond's median. The formation energy is from the elements' crystals and molecules, whose runs had their own cutoff and k-meshes, with no correction. The electrons' responses are plain r²SCAN's. The spectrum is of independent electrons on a finer mesh, with the empty bands raised by HSE06's shift. Tauc's line is fitted where α is 30,000 to 200,000 per cm, and no gap is given where it ends well below the cells' lowest transitions. The index is at 633 nm, from ε∞ in a finite field, with that spectrum's dispersion.", "check_against_measurements": {"summary": "Against measurements on dense films and bulk glasses of oxides and oxynitrides, this method's mean error, and its root-mean-square error in a change, were: density 1% low and 5% (45 cases); Young's modulus 18% low and 21% (29 cases); index 1% high and 3% (34 cases); dielectric constant κ 3% low and 37% (76 cases); Tauc gap 13% low and 23% (31 cases, and 1 with no value). Over amorphous materials of all sorts, they were 1% high and 2% for 50 bond lengths, and 1% high and 13% for 53 coordination numbers. No formation energy or thermal conductivity was compared.", "properties": {"density": {"bar": "met", "least_change_taken_as_resolved": "12%"}, "Young's modulus": {"bar": "missed, with an error in a change of 21% (23% among films), against a bar of 11% and 64% for predicting no change", "least_change_taken_as_resolved": "26%"}, "refractive index": {"bar": "missed, with an error in a change of 4.1% among films, against a bar of 3.5% and 19% for predicting no change", "least_change_taken_as_resolved": "7%"}, "dielectric constant κ": {"bar": "missed, with an error in a change of 37% (45% among films), against a bar of 15% and 90% for predicting no change", "least_change_taken_as_resolved": "57%"}, "Tauc gap": {"bar": "missed, with an error in a change of 23%, against a bar of 9% and 39% for predicting no change", "least_change_taken_as_resolved": "26%"}, "mean bond length": {"bar": "missed, with an error in a change of 2.7% among films, against a bar of 2% and 22% for predicting no change", "least_change_taken_as_resolved": "4%"}, "mean coordination number": {"bar": "missed, with an error in a change of 13% (15% among films), against a bar of 10% and 69% for predicting no change", "least_change_taken_as_resolved": "17%"}}}, "atoms_in_the_cell": {"O": 66, "Sr": 6, "Ta": 24}, "density_g_per_cm3": 6.726, "youngs_modulus_gpa": 62.655, "mean_coordination": 6.0, "mean_bond_length_angstrom": 2.119, "formation_energy_ev_per_atom": -3.085, "static_dielectric_constant": 15.702, "refractive_index": 1.956, "tauc_gap_ev": 4.72, "bulk_modulus_gpa": 52.887, "shear_modulus_gpa": 24.051, "electronic_dielectric_constant": 3.684, "hse06_gap_between_levels_at_gamma_ev": 4.803, "failures": [], "structure_from_the_learned_potential": {"cubic_cell_side_angstrom": 11.445, "positions_angstrom": {"O": [[2.402, 2.237, 5.641], [1.186, 4.873, 5.677], [4.888, 3.221, 6.296], [0.666, 9.984, 5.269], [6.687, 6.312, 8.215], [0.372, 3.91, 8.657], [2.749, 1.713, 2.583], [4.585, 5.785, 5.857], [5.673, 5.843, 11.271], [10.072, 1.875, 10.093], [4.906, 8.531, 10.334], [1.386, 7.398, 6.891], [8.326, 4.522, 7.395], [0.907, 8.3, 1.737], [8.089, 1.986, 5.527], [5.397, 11.404, 6.231], [8.941, 6.01, 5.228], [4.681, 8.98, 4.462], [7.477, 0.488, 10.997], [6.63, 8.026, 1.318], [10.918, 3.59, 0.429], [1.564, 6.415, 9.372], [9.112, 0.54, 3.043], [7.752, 2.006, 8.47], [2.6, 10.639, 6.91], [7.01, 6.422, 3.542], [5.415, 2.246, 3.41], [5.297, 10.696, 2.184], [2.958, 11.213, 4.485], [0.948, 11.052, 2.447], [1.555, 2.342, 10.547], [3.512, 0.535, 9.321], [3.397, 4.138, 0.882], [5.71, 4.335, 1.912], [4.117, 3.209, 9.851], [10.615, 5.143, 3.291], [4.562, 7.075, 2.392], [10.319, 1.805, 7.585], [10.643, 5.974, 7.076], [4.112, 6.633, 8.512], [0.104, 9.598, 7.821], [4.685, 8.78, 7.104], [8.533, 3.347, 3.254], [1.181, 0.981, 7.606], [9.495, 8.455, 5.846], [10.867, 2.655, 2.721], [2.733, 4.615, 7.557], [1.676, 6.116, 2.667], [9.524, 7.84, 2.996], [4.794, 2.079, 0.64], [8.989, 7.479, 8.645], [2.834, 0.127, 0.526], [2.856, 6.943, 0.11], [8.637, 2.643, 0.792], [7.072, 7.462, 6.118], [10.703, 6.038, 1.036], [11.314, 1.103, 4.97], [10.15, 3.51, 5.593], [8.181, 5.413, 1.192], [2.355, 9.231, 9.503], [6.726, 3.346, 10.546], [0.517, 0.127, 9.858], [7.147, 9.145, 3.729], [0.044, 7.181, 4.604], [3.27, 9.258, 2.304], [3.53, 4.233, 3.929]], "Sr": [[6.615, 4.079, 4.584], [1.291, 4.861, 11.239], [6.944, 1.018, 2.007], [5.319, 1.646, 7.997], [11.189, 1.092, 0.895], [7.153, 7.689, 10.278]], "Ta": [[3.269, 1.562, 10.798], [0.006, 8.516, 6.082], [1.487, 0.581, 5.646], [3.398, 7.714, 9.863], [2.725, 7.429, 1.903], [8.15, 2.05, 10.491], [1.142, 5.655, 7.748], [5.096, 4.009, 11.268], [9.739, 4.137, 1.691], [0.166, 2.058, 9.002], [8.27, 7.783, 4.393], [11.233, 7.011, 2.516], [3.302, 3.977, 5.835], [6.535, 6.095, 1.708], [2.693, 11.177, 2.424], [9.689, 1.95, 3.997], [8.812, 2.725, 7.049], [4.198, 10.16, 5.857], [1.447, 10.589, 8.584], [10.835, 5.205, 5.19], [5.314, 6.977, 7.04], [4.043, 3.066, 2.53], [5.492, 8.973, 2.704], [8.48, 6.481, 7.25]]}}, "structure_relaxed_by_dft": {"cubic_cell_side_angstrom": 11.351, "positions_angstrom": {"O": [[2.379, 2.194, 5.552], [1.208, 4.824, 5.609], [4.873, 3.116, 6.188], [0.671, 9.881, 5.243], [6.711, 6.363, 8.18], [0.328, 3.917, 8.609], [2.726, 1.683, 2.581], [4.565, 5.691, 5.824], [5.601, 5.866, 11.149], [9.932, 1.827, 10.023], [4.965, 8.518, 10.162], [1.481, 7.33, 6.804], [8.356, 4.568, 7.389], [0.925, 8.221, 1.672], [8.01, 1.992, 5.458], [5.426, 11.159, 6.188], [8.843, 5.963, 5.177], [4.639, 8.723, 4.513], [7.299, 0.46, 10.879], [6.524, 8.05, 1.303], [10.794, 3.534, 0.401], [1.603, 6.378, 9.285], [9.094, 0.529, 2.952], [7.647, 2.016, 8.383], [2.585, 10.573, 6.888], [6.959, 6.439, 3.493], [5.386, 2.264, 3.364], [5.133, 10.66, 2.297], [2.96, 11.067, 4.47], [0.961, 10.928, 2.447], [1.54, 2.358, 10.463], [3.382, 0.476, 9.211], [3.328, 4.076, 0.805], [5.634, 4.327, 1.844], [4.125, 3.119, 9.7], [10.472, 5.143, 3.228], [4.543, 6.96, 2.4], [10.207, 1.802, 7.53], [10.616, 6.013, 6.982], [4.175, 6.401, 8.506], [0.14, 9.508, 7.796], [4.472, 8.64, 7.177], [8.449, 3.342, 3.207], [1.144, 0.986, 7.553], [9.403, 8.315, 5.901], [10.791, 2.671, 2.715], [2.732, 4.487, 7.52], [1.599, 5.987, 2.567], [9.432, 7.873, 2.953], [4.772, 2.074, 0.605], [9.038, 7.492, 8.628], [2.846, 0.09, 0.508], [2.922, 6.887, 0.091], [8.515, 2.598, 0.792], [6.987, 7.47, 6.069], [10.548, 6.021, 0.975], [11.18, 1.073, 4.953], [10.069, 3.498, 5.529], [8.078, 5.396, 1.145], [2.347, 9.123, 9.487], [6.705, 3.422, 10.435], [0.499, 0.148, 9.822], [7.075, 9.161, 3.735], [0.048, 7.132, 4.536], [3.261, 9.118, 2.342], [3.479, 4.235, 3.858]], "Sr": [[6.57, 4.086, 4.539], [1.221, 4.865, 11.156], [6.878, 0.971, 2.016], [5.266, 1.53, 7.875], [11.006, 1.018, 0.948], [7.227, 7.733, 10.224]], "Ta": [[3.233, 1.55, 10.692], [0.048, 8.418, 6.11], [1.462, 0.544, 5.612], [3.473, 7.629, 9.75], [2.703, 7.306, 1.888], [8.027, 2.016, 10.39], [1.177, 5.571, 7.692], [5.048, 4.01, 11.113], [9.606, 4.115, 1.652], [0.135, 2.036, 8.953], [8.178, 7.75, 4.365], [11.099, 6.985, 2.463], [3.294, 3.927, 5.765], [6.424, 6.09, 1.655], [2.717, 11.064, 2.401], [9.616, 1.935, 3.974], [8.734, 2.762, 6.984], [4.14, 10.001, 5.819], [1.497, 10.515, 8.586], [10.762, 5.203, 5.123], [5.273, 6.916, 7.002], [3.996, 3.055, 2.474], [5.413, 8.902, 2.734], [8.473, 6.545, 7.207]]}}, "run_times": ["melt and quench on the learned potential PET-MAD-S 1.6 (with VASP's single points, to correct its pressure), 6 runs (96 atoms): 5,537 to 16,046 s each on 4 vCPUs (AMD EPYC).", "r²SCAN+rVV10 relaxation in VASP, 6 runs (96 atoms): 349 to 3,327 s each on 16 vCPUs (AMD EPYC, Intel Xeon).", "r²SCAN response to a field in VASP, 4 runs (96 atoms): 2,451 to 2,763 s each on 16 vCPUs (AMD EPYC).", "r²SCAN+rVV10 force constants in VASP, 4 runs (96 atoms): 574 to 793 s each on 16 vCPUs (AMD EPYC).", "r²SCAN+rVV10 elastic constants in VASP, 5 runs (96 atoms): 761 to 1,449 s each on 16 vCPUs (AMD EPYC, Intel Xeon).", "HSE06 levels in VASP, 4 runs (96 atoms): 266 to 360 s each on 16 vCPUs (AMD EPYC, Intel Xeon).", "r²SCAN optical spectrum in VASP, 4 runs (96 atoms): 603 to 1,015 s each on 16 vCPUs (AMD EPYC, Intel Xeon).", "r²SCAN response to a field in VASP (again, by damped steps, as the Born charges had missed their sum rule) (96 atoms): 5,346 s on 16 vCPUs (AMD EPYC).", "r²SCAN+rVV10 elastic constants in VASP, with no result: 1,889 s on 16 vCPUs (AMD EPYC)."]}